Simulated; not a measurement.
{"formula": "RbLiV2O6", "space_group": "C2/c", "property": "electric field gradients and quadrupole couplings", "method": {"name": "r²SCAN", "program": "dft", "known_error": "In our tests on 74 crystals, 83 quadrupole couplings of various elements lay typically 10% from the measured ones, and within 25% four times in five, though small ones can be far off."}, "notes": ["The gradients are for atoms at rest. Vzz is the tensor's principal value of largest size. A coupling is the size of eQVzz/h, for the isotope's tabulated quadrupole moment Q (Stone, IAEA, INDC(NDS)-0833, 2021). A site's number counts its element's sites in the structure's order.", "The remaining notes are on the crystal's structure and ground state.", "In a chromate or an alkali metal's vanadate, the gap in r²SCAN can be too wide, as four were by 15 to 23% in our tests."], "caution": "Some of these results are doubtful; see the notes after them.", "values": {"sites": {"Rb": {"Vzz_1e21_V_per_m2": 5.09, "asymmetry": 0.38, "isotope": "87Rb", "quadrupole_coupling_size_MHz": 16.4, "highest_NQR_line_MHz": 8.4}, "Li": {"Vzz_1e21_V_per_m2": 0.114, "asymmetry": 0.86, "isotope": "7Li", "quadrupole_coupling_size_MHz": 0.11, "highest_NQR_line_MHz": 0.061}, "V": {"Vzz_1e21_V_per_m2": -3.7, "asymmetry": 0.02, "Vzz_axis": "at 23° to its shortest bond (to O)", "isotope": "51V", "quadrupole_coupling_size_MHz": 4.65, "highest_NQR_line_MHz": 0.996}, "O1": {"Vzz_1e21_V_per_m2": -2.7, "asymmetry": 0.15, "isotope": "17O", "quadrupole_coupling_size_MHz": 1.67, "highest_NQR_line_MHz": 0.499}, "O2": {"Vzz_1e21_V_per_m2": -3.04, "asymmetry": 0.26, "isotope": "17O", "quadrupole_coupling_size_MHz": 1.88, "highest_NQR_line_MHz": 0.557}, "O3": {"Vzz_1e21_V_per_m2": 4.27, "asymmetry": 0.75, "isotope": "17O", "quadrupole_coupling_size_MHz": 2.64, "highest_NQR_line_MHz": 0.729}}}, "structure": {"cell": {"a": 10.037, "b": 11.708, "c": 5.826, "beta": 109.46}, "sites": [["Rb", "4e", 0, 0.1116, 0.25], ["Li", "4e", 0, 0.7739, 0.25], ["V", "8f", 0.1832, 0.4207, 0.1572], ["O", "8f", 0.0893, 0.306, 0.0519], ["O", "8f", 0.1466, 0.1116, 0.756], ["O", "8f", 0.151, 0.4741, 0.424]], "relaxed_in": "r²SCAN", "starting_structure": "a calculated one from the Alexandria database"}, "ground_state": {"method": "r²SCAN", "program": "dft", "energy_above_hull_meV_per_atom": 34, "magnetic_order": "none"}, "notes_on_the_results": {"notes": ["Among the atoms of V, Vzz lies along 2 different directions.", "By Löwdin's projections, V's d orbitals hold 3.27 electrons, and dxy + dx²−y² − (dxz + dyz)/2 − dz² is −0.19, with z along the axis of Vzz. These counts move charge from anions to cations, so they compare only between sites with like neighbours, and to about 0.03 electron. A positive imbalance makes Vzz more positive, but uneven p orbitals, which aren't counted, often outweigh it.", "Where the asymmetry is near 1, Vzz's sign and axis say little."]}, "run_times": {"this_property": ["r²SCAN single point with electric field gradients (20 atoms, 120 k-points): 9 s on 16 vCPUs (Intel Xeon).", "r²SCAN single point (20 atoms, 120 k-points): 13 s on 16 vCPUs (Intel Xeon).", "Together these used 5.9 vCPU-minutes."]}}